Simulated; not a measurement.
{"formula": "Rb2Sc2NpSe6", "space_group": "C2/m", "property": "band gap", "method": {"name": "HSE06, without phonons or spin–orbit coupling", "program": "dft", "known_error": "We have no test on such magnets, and in our tests on four magnetic dioxides of actinides HSE06 missed the measured gap by 0.3 eV on average."}, "notes": ["Whether the gap is direct is judged in the zone of the magnetic cell, which is twice as large as the crystal's primitive cell and folds its bands.", "Spin–orbit coupling, which is left out, splits a partly filled f shell, and may change this gap markedly.", "The remaining notes are on the crystal's structure and ground state.", "A partly filled 5f shell has several states in r²SCAN, and a calculation can end in one that is up to 0.1 eV per atom above the lowest, with another gap and another ranking of the magnetic orders.", "The ground state's moments on neptunium are the spins alone, without the orbital moments that spin–orbit coupling brings. The real moments on neptunium, and their order, may be quite different, or they may vanish.", "r²SCAN puts the filled 5f levels of neptunium too high and the empty ones too low, so the real gap may be much wider than r²SCAN's.", "r²SCAN+rVV10 can choose the wrong magnetic order, or give one to a crystal that really has none."], "caution": "The crystal's structure or ground state is in some doubt; see the notes after the results.", "values": {"band_gap_eV": 2.29, "gap_type": "indirect", "least_direct_gap_eV": 2.41, "band_gap_with_spin_orbit_eV": null}, "structure": {"cell": {"a": 6.9, "b": 12.013, "c": 8.367, "beta": 105.84}, "sites": [["Rb", "4g", 0, 0.1651, 0], ["Sc", "4h", 0, 0.333, 0.5], ["Np", "2c", 0, 0, 0.5], ["Se", "4i", 0.2822, 0, 0.3112], ["Se", "8j", 0.2339, 0.1709, 0.6883]], "relaxed_in": "r²SCAN+rVV10", "starting_structure": "a calculated one from the Alexandria database"}, "ground_state": {"method": "r²SCAN+rVV10", "program": "dft", "energy_above_hull_meV_per_atom": 0, "band_gap_eV": 1.42, "band_gap_with_spin_orbit_eV": 1.26, "magnetic_order": "antiferromagnetic"}, "notes_on_the_results": {"notes": ["HSE06 with spin–orbit coupling isn't set up here for magnets. The change that the coupling makes in r²SCAN+rVV10 would leave a gap of 2.13 eV, but what it does to this partly filled shell there needn't hold in HSE06.", "The remaining notes are on the crystal's structure and ground state.", "The ground state's band edges weren't searched for again with spin–orbit coupling, so its gap with that may be too wide."]}, "run_times": {"this_property": ["HSE06 single point with band energies, 2 runs (22 atoms, 12 k-points, bands at 7 k-points, spin-polarised): 14 to 17 min each on 32 vCPUs (Intel Xeon).", "PBEsol+U single point, 2 runs (22 atoms, 6 k-points, spin-polarised): 29 s to 3.1 min each on 4 vCPUs (Intel Xeon).", "PBEsol+U search for the lowest filling of the orbitals (22 atoms, 6 k-points, spin-polarised, light settings): 2.6 min on 4 vCPUs (Intel Xeon).", "Together these used 17 vCPU-hours."]}}